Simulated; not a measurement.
{"formula": "Na2Tl2PdO6", "space_group": "C2/m", "property": "spin–orbit splittings at the band edges", "method": {"name": "r²SCAN with spin–orbit coupling", "program": "dft", "known_error": "In our tests on 11 semiconductors with no atom heavier than tellurium, r²SCAN's split-off energies were typically 5% under the measured ones (in Carrier and Wei, arXiv:cond-mat/0403409), while its gaps are usually too narrow, and its spin splittings have had only one test against measurement (Sakano et al., arXiv:1205.3005)."}, "notes": ["The bands, and so the gap, were made self-consistent with spin–orbit coupling, with no atom moved.", "The crystal has an inversion, which with time reversal keeps every level twofold, so no band's spins are split.", "Coordinates of k are in the reciprocal axes of the conventional cell.", "The remaining notes are on the crystal's structure and ground state.", "In our tests on compounds of Rh, Ir, Pd, Pt or Au with oxygen or a halogen, the gap in r²SCAN was typically 30 to 50% narrower than HSE06's, which may itself be too wide."], "values": {"r²SCAN_gap_without_the_coupling_eV": 1.77, "r²SCAN_gap_with_the_coupling_eV": 1.77, "valence_top_at": "zone-boundary point k = (0.5, 0.5, −0.5)", "conduction_bottom_at": "Γ", "valence_spin_splitting_meV": 0, "valence_spin_splitting_coefficient_α_eV_Å": 0, "conduction_spin_splitting_meV": 0, "conduction_spin_splitting_coefficient_α_eV_Å": 0}, "structure": {"cell": {"a": 5.751, "b": 9.724, "c": 5.753, "beta": 107.82}, "sites": [["Na", "4g", 0, 0.1584, 0], ["Tl", "4h", 0, 0.3361, 0.5], ["Pd", "2c", 0, 0, 0.5], ["O", "4i", 0.2282, 0, 0.2986], ["O", "8j", 0.2064, 0.1515, 0.7037]], "relaxed_in": "r²SCAN", "starting_structure": "a calculated one from the Alexandria database"}, "ground_state": {"method": "r²SCAN", "program": "dft", "energy_above_hull_meV_per_atom": 37, "magnetic_order": "none"}, "notes_on_the_results": {"notes": ["Without the coupling, neither edge is a threefold level that lies clear of the other bands, so no split-off energy is given."]}, "run_times": {"this_property": ["r²SCAN+SOC single point with band energies (11 atoms, 63 k-points, with a search for the band edges over many further k-points): 15 s on 16 vCPUs (Intel Xeon)."]}}